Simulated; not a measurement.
{"formula": "H4B2O4", "space_group": "P2_1/c", "property": "relaxed structure and ground state", "method": {"name": "PBE0", "program": "dft", "in_general": "The crystal is relaxed with density functional theory in a plane-wave PAW code, using PBE0, a hybrid functional with a quarter of exact exchange, with spin. DFT starts from a learned potential's guess (PET-MAD or PET-OMat) where that lies near the starting structure, and from the starting structure too where the guess goes far. A few collinear magnetic orders are tried wherever a moment survives, and the relaxation keeps the starting symmetry unless such an order lowers it. All this is at 0 K, for perfectly ordered crystals, without zero-point energy, spin–orbit coupling, a Hubbard U or long-range dispersion forces. Here r²SCAN relaxes each crystal first and searches its magnetic orders. PBE0 then relaxes it again on a coarser k-mesh, and its energy is corrected to the usual mesh by the change that r²SCAN shows between the two. In HSE06, where we tested it, that leaves an error of about 2 meV per atom in an insulator, and up to 20 in a metal. Where both functionals give a crystal no moments and a gap of over 0.15 eV, and r²SCAN shows that the coarser mesh displaces its structure, that is corrected in the same way."}, "notes": ["Its formula, as written here, counts as 2 formula units."], "caution": "Some of these results are doubtful; see the notes after them.", "values": {"volume_Å3_per_atom": 11.0, "density_g_per_cm3": 1.35, "formation_energy_eV_per_atom": -1.415, "band_gap_eV": 7.19, "least_direct_gap_eV": 7.19, "magnetic_order": "none"}, "structure": {"cell": {"a": 8.807, "b": 7.651, "c": 8.107, "beta": 126.37}, "sites": [["H", "4e", 0.0626, 0.2034, 0.0614], ["H", "4e", 0.2035, 0.5623, 0.7034], ["H", "4e", 0.3396, 0.618, 0.3352], ["H", "4e", 0.3813, 0.162, 0.8836], ["B", "4e", 0.0833, 0.5765, 0.0823], ["B", "4e", 0.4231, 0.083, 0.4245], ["O", "4e", 0.0573, 0.7469, 0.558], ["O", "4e", 0.2461, 0.0575, 0.2486], ["O", "4e", 0.2546, 0.522, 0.2494], ["O", "4e", 0.4769, 0.2474, 0.9799]], "relaxed_in": "PBE0", "starting_structure": "a measured one from the Crystallography Open Database", "before_relaxation": {"space_group": "P2_1/c", "cell": {"a": 7.409, "b": 7.666, "c": 7.042, "beta": 116.04}, "sites": [["H", "4e", 0.048, 0.211, 0.042], ["H", "4e", 0.208, 0.546, 0.708], ["H", "4e", 0.328, 0.605, 0.334], ["H", "4e", 0.392, 0.176, 0.901], ["B", "4e", 0.08, 0.5763, 0.0839], ["B", "4e", 0.4235, 0.0816, 0.4243], ["O", "4e", 0.0537, 0.7468, 0.5591], ["O", "4e", 0.2462, 0.0551, 0.2479], ["O", "4e", 0.2498, 0.5226, 0.2543], ["O", "4e", 0.4758, 0.2485, 0.9797]]}}, "measured": ["Measured at an unlisted temperature: a = 7.409 Å, b = 7.666 Å, c = 7.042 Å and β = 116.04° (Baber et al., New Journal of Chemistry, 2003; COD 7050579). The relaxed volume is 22.4% larger. In the measured cell, the relaxed fractional coordinates put every atom but H within 0.06 Å of its measured place, and every H within 0.16 Å. A measured place of H is often rough, above all where it was found with X-rays, which hardly see H and put it too near the atom that it is bonded to."], "notes_on_the_results": {"notes": ["Relaxed H₄B₂O₄ (its formula unit is taken as H₂BO₂): space group P2_1/c, 40 atoms in the primitive cell, 11.00 Å³ per atom, 1.35 g/cm³", "Neighbours: H1 and H2 have 1 O at 0.98 Å, and face 1 O at 1.80 Å (O–H···O 162°). H3 and H4 have 1 O at 0.98 Å, and face 1 O at 1.72 Å (O–H···O 167°). B1 and B2 have 2 O at 1.36 to 1.37 Å (116° apart) and 1 B at 1.73 Å. O1, O2, O3 and O4 have 1 H at 0.98 Å and 1 B at 1.36 to 1.37 Å.", "The strongest bonds, judged by their lengths, form separate H₄B₂O₄ groups, and the shortest contact between those is H–O at 1.72 Å. Between atoms other than H it is O–O at 2.69 Å.", "DFT ends in this structure both from the starting structure and from a learned potential's guess. Those two relaxations were in r²SCAN, from whose result PBE0 went on.", "Formation energy: −1.415 eV per atom, from H₂ molecules, α-rhombohedral B (space group R-3m) and O₂ molecules.", "Magnetism: no moments.", "r²SCAN had relaxed the crystal to 8.96 Å³ per atom.", "Band gap (PBE0): 7.19 eV, direct, at Γ. The valence bands are as high at a point near k = (0.06, 0.04, 0.13), to within 0.01 eV. On this structure r²SCAN's gap is 5.29 eV, and direct. Here k is in the reciprocal axes of the conventional cell."], "on_the_method": {"caveats": ["Its layers, chains or molecules are all but unbound in this functional, so its volume probably depends on where the relaxation stopped."]}}, "run_times": {"this_calculation": ["The learned potential PET-MAD, first guess at the structure, which DFT may not use (40 atoms): 18 s on 4 vCPUs (AMD EPYC).", "r²SCAN single point, 3 runs (40 atoms): from 6 s (36 k-points, spin-polarised) to 6 s (90 k-points) on 16 vCPUs (AMD EPYC), summing to 18 s.", "r²SCAN single point (40 atoms, 6 k-points): 6 s on 4 vCPUs (AMD EPYC).", "r²SCAN relaxation, 4 runs (40 atoms): from 5 s (16 k-points, 7 steps) to 10 s (36 k-points, 11 steps) on 16 vCPUs (AMD EPYC), summing to 27 s.", "PBE0 relaxation, 2 runs (40 atoms): 12 s (6 k-points, 2 steps) and 47 s (8 k-points, 13 steps) on 16 vCPUs (AMD EPYC).", "r²SCAN single point with band energies, 2 runs (40 atoms, 3×3×3 k-mesh): 7 s (bands at 24 k-points) and 11 s (bands at 74 k-points) on 16 vCPUs (AMD EPYC).", "PBE0 single point with band energies (40 atoms, 20 k-points, bands at 1 k-point): 32 s on 16 vCPUs (AMD EPYC).", "Together these used 43 vCPU-minutes."]}}